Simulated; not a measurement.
{"formula": "Cs3KAu2As2", "space_group": "Pm", "property": "Mössbauer parameters", "of": {"nucleus": "197Au"}, "method": {"name": "r²SCAN+rVV10", "program": "dft", "known_error": "Those of linear gold(I) were 11 to 38% too small, and those of square-planar gold(III) up to 1.9 mm/s off, most of all where the measured one is near zero."}, "notes": ["Spin–orbit coupling is left out, which can move the gradients at and beside Au. In our tests it moved some heavy elements' by next to nothing, and Bi's in Bi₂Se₃ by over half.", "The line was fitted to shifts from −1.47 to +2.45 mm/s, so one outside that range may be further off."], "caution": "The crystal's structure or ground state is in some doubt; see the notes after the results.", "values": {"sites": {"Au": {"isomer_shift_mm_per_s": null, "quadrupole_splitting_mm_per_s": -5.69, "Vzz_1e21_V_per_m2": -53.6, "asymmetry": 0.01, "Vzz_axis": "towards a neighbouring As"}}}, "structure": {"cell": {"a": 6.416, "b": 6.513, "c": 6.89, "beta": 108.83}, "sites": [["Cs", "1a", 0, 0, 0], ["Cs", "1a", 0.3582, 0, 0.6701], ["Cs", "1b", 0.082, 0.5, 0.3337], ["K", "1b", 0.732, 0.5, 0.6516], ["Au", "2c", 0.5403, 0.2486, 0.1758], ["As", "1a", 0.7748, 0, 0.4285], ["As", "1b", 0.3318, 0.5, 0.9102]], "relaxed_in": "r²SCAN+rVV10", "starting_structure": "a calculated one from the Open Quantum Materials Database"}, "ground_state": {"method": "r²SCAN+rVV10", "program": "dft", "energy_above_hull_meV_per_atom": 14, "magnetic_order": "none"}, "notes_on_the_results": {"notes": ["The parameters are for atoms at rest. Velocities are for the γ ray of 77.3 keV. The splitting has the sign of eQVzz, for the ground level's tabulated quadrupole moment Q of +547 mb (Stone, IAEA, INDC(NDS)-0833, 2021).", "At Au the isomer shift comes out as +4.05 mm/s.", "By Löwdin's projections in the DFT code, Au's d orbitals hold 9.68 electrons, and dxy + dx²−y² − (dxz + dyz)/2 − dz² is +0.17, with z along the axis of Vzz. These counts move charge from anions to cations, so they compare only between sites with like neighbours, and to about 0.03 electron. A positive imbalance makes Vzz more positive, but uneven p orbitals, which aren't counted, often outweigh it.", "The isomer shift is against a source in Pt, from the density at the nucleus by a straight line that is fitted to the measured shifts of 12 sites. It misses those by nearly a fifth of their range, so the shift isn't given as a value.", "The remaining notes are on the crystal's structure and ground state.", "At its size, the gap in r²SCAN+rVV10 is typically 20 to 40% too narrow, by our tests, and can be under half the real one."]}, "run_times": {"this_property": ["r²SCAN+rVV10 single point with electric field gradients (8 atoms, 150 k-points): 3.1 min on 4 vCPUs (Intel Xeon).", "r²SCAN+rVV10 single point (8 atoms, 150 k-points): 29 s on 4 vCPUs (AMD EPYC).", "Together these used 14 vCPU-minutes."]}}